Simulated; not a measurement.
{"formula": "Sr2MgSb2", "space_group": "Cmc2_1", "property": "point defect", "of": {"defect": "interstitial H"}, "method": {"name": "r²SCAN+rVV10 supercell at one k-point, searched from several starting structures in PBEsol, corrected for its size, and set against HSE06's band edges", "program": "VASP 6.6.1, with our DFT code for the band edges and the permittivity, and pydefect 0.10.1 for the correction", "known_error": "Hydrogen's levels were 0.07 eV from measured ones on average in eight semiconductors; formation energies were 0.5 eV off for Schottky and Frenkel pairs, nearly all in halides, and a like calculation of neutral oxygen vacancies was 0.8 eV off."}, "notes": ["Charges from +1 to −1 were calculated, in a supercell of 50 atoms whose images lie 12.2 Å apart. There, at one mean-value k-point, away from Γ, VASP relaxed twelve defect structures with PBEsol, and then, with r²SCAN+rVV10, the best at each charge that the defect held. A relaxation stops, often at its first step in the second functional, once it is predicted to gain under 4 meV more in the first or 8 meV in the second, and that gain is counted. One that runs out of steps may have up to 50 meV left. The size correction (after Kumagai and Oba) uses a static permittivity of 13.9 to 14.4 by axis.", "H₂ is taken as no richer than at 1000 K and 1 bar, and all else is at 0 K.", "Only its likeliest places were calculated, so a lower one may have been missed. Only the nearest neighbours are listed, so longer bonds may be left out.", "The remaining notes are on the crystal's structure and ground state.", "Without spin–orbit coupling, a narrow gap in r²SCAN+rVV10 of a compound of Sb, Te, Hg or Tl can be too wide as well as too narrow.", "With spin–orbit coupling a gap in r²SCAN+rVV10 is usually too narrow, so it needn't be nearer the real one than the gap without."], "structure": {"cell": {"a": 4.766, "b": 17.834, "c": 7.938}, "sites": [["Sr", "4a", 0, 0.0293, 0], ["Sr", "4a", 0, 0.2027, 0.3264], ["Mg", "4a", 0, 0.4051, 0.1545], ["Sb", "4a", 0, 0.1713, 0.7423], ["Sb", "4a", 0, 0.4364, 0.7891]], "relaxed_in": "r²SCAN+rVV10", "starting_structure": "a calculated one, made by putting other elements into a structure from the Materials Project or the Crystallography Open Database and relaxing it with the learned potential PET-OMat"}, "values": {"host_band_gap_eV": 1.36, "stable_charges": [1, -1], "transition_levels": [{"charges": "+1/-1", "above_valence_band_eV": 0.56, "below_conduction_band_eV": 0.8}], "formation_energy_with_fermi_level_at_valence_band_top_eV": {"+1": 0.94, "-1": 2.06}, "formation_energy_with_fermi_level_in_mid_gap_eV": 1.38, "growth_for_these_energies": {"favours_the_defect": "most", "chemical_potentials_from_elements_at_0_K_eV": {"H": -0.71}, "in_equilibrium_with": ["H₂ gas at 1000 K and 1 bar"]}}, "ground_state": {"method": "r²SCAN+rVV10", "program": "our DFT code", "energy_above_hull_meV_per_atom": 0, "magnetic_order": "none"}, "notes_on_the_results": {"notes": ["Aligned by the mean electrostatic potential, HSE06's valence-band top lies 0.17 eV below r²SCAN+rVV10's, and its conduction-band bottom 0.05 eV above r²SCAN+rVV10's, whose gap is 1.15 eV with the supercell's settings. These values leave out spin–orbit coupling, which narrows the ground state's gap by 0.16 eV. Unless it is said below, a deep level stays put while those edges move, so its depth changes by that edge's shift.", "The level (+1/−1) takes more than one electron at once (negative U), and there the charge 0 lies 0.17 eV higher with its hole self-trapped (and its self-interaction taken out).", "At a charge of +1, it has 1 Sb at 1.77 Å. At a charge of −1, it has 3 Sr at 2.32 to 2.47 Å, and one Sr atom has moved 0.8 Å towards it.", "The following capture's numbers are only for information, and aren't settled, since one of its two states is never stable. At a charge of 0 the defect can capture an electron from the conduction-band bottom, which frees 0.97 eV. The atoms then move, by 7.0 amu^½ Å in mass-weighted distance, and give 0.71 eV to phonons, so the emission peaks at 0.26 eV. Of that relaxation, 0.10 eV is the correction for the cell's size, mostly for the ions' polarisation beyond it. The motion and its forces are only those within the cell. By the forces that set off that motion, the phonons' mean energy is 69 meV, and so the Huang–Rhys factor is 10. That makes the band 0.52 eV wide at half its height in the cold, and 0.56 eV at 300 K. The two states' parabolas cross 0.02 eV up, which is the classical barrier to capture without light. Any error in HSE06's gap passes into these energies. This capture is at the level (0/−1), 0.39 eV above the valence-band top and 0.97 eV below the conduction-band bottom. That isn't among the levels above, since the state at a charge of 0 misses being stable by 0.17 eV where it comes nearest. In that state the hole traps itself. 43% of its orbital is on one Sb, with 17% on one H and 6% on one Sr nearby. The Sb's 2 bonds to Mg, of 2.78 to 2.82 Å, lengthen by 0.04 Å, and its 5 bonds to Sr, of 3.27 to 3.60 Å, lengthen by between 0.03 and 0.15 Å. The Sb moves 0.19 Å relative to those neighbours.", "In r²SCAN+rVV10 the lowest state at a charge of −1 came from the proton's own structure, and lies 0.17 eV below the best from the other starting structures.", "With the Fermi level at the valence-band top, the formation energy is 1.67 eV at a charge of 0. By these runs that charge is never stable."]}, "run_times": {"this_property": ["Our DFT code, r²SCAN single point, 2 runs (10 atoms): 13 s (36 k-points) and 25 s (144 k-points) on 4 vCPUs (AMD EPYC).", "Our DFT code, r²SCAN single point with band energies, 3 runs (10 atoms, 36 k-points): from 17 s (bands at 11 k-points) to 43 s (bands at 62 k-points) on 4 vCPUs (AMD EPYC), summing to 80 s.", "Our DFT code, HSE06 single point with band energies (10 atoms, 48 k-points, bands at 2 k-points): 97 s on 16 vCPUs (Intel Xeon).", "Our DFT code, r²SCAN single point with band energies (10 atoms, 72 k-points, bands at 4 k-points): 14 s on 4 vCPUs (Intel Xeon).", "Our DFT code, r²SCAN DFPT Γ-point phonons, permittivity and Born charges with their ground state (10 atoms, 80 k-points, 270-point k-mesh for the density and further k-points of its own for the field's response): 3.3 min on 16 vCPUs (Intel Xeon).", "pydefect, finite-size charge corrections, 17 runs: 2 to 4 s each on 4 vCPUs (Intel Xeon), summing to 55 s.", "Its runs, timed or not, include those on the perfect crystal, and any on an element, but not those behind its hull of competing phases."]}}